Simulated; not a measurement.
{"series": "Binding of Cl⁻, to give Sn(IV) with n × chloride, at a net charge of +4 − n", "what_changes": "the number of ligands, n", "about": "These values are gathered from the members' own records, and the series may have further members that aren't given here. A pair of members is compared in the methods that have both. The methods disagree on it if two put it in opposite orders, each by more than any stated margin, and it's otherwise too close to tell if one is within that margin. Signs are counted likewise. A percentage is null where the mean size is within the margin. Agreement between methods doesn't show that they're right.", "quantities": [{"quantity": "log₁₀ K of binding, with 12 outer waters", "methods_and_checks": ["Single points in def2-TZVPD and SMD water, with any CCSD(T) in a local approximation (DLPNO) and near its basis limit, on B3LYP-D4's structures and vibrations of the lowest forms that a learned potential proposed, at 25 °C. Any CCSD(T) has ωB97M-V's outer waters. All methods share their arrangements, which scatter by about 6 kJ/mol a solute, so small differences between members may be chance. Against 553 binding constants that were measured, or follow from measured constants, ωB97M-V's values with 12 outer waters were 2.5 powers of ten off on average (50% of their mean size), with a mean error of +1.8. The other methods' average misses were: PBE0-D3(BJ) 3.3, r²SCAN-D4 2.9, CCSD(T) 2.5 (on 131). Between like-charged cases that differ only in the ion or the ligand, the 2741 changes were off by 67% of their measured mean size, and 92% of the 1754 of a power of ten or more had the right sign. Within one oxidation state, the 2708 changes were off by 67% of their measured mean size, and 92% of the 1736 of a power of ten or more had the right sign. The check of ωB97M-V, whose marks were 2 powers of ten, 50% and 85%, was missed."], "members": [{"member": "n = 1", "note": "[Sn(H₂O)₆]⁴⁺ + Cl⁻ ⇌ [SnCl(H₂O)₅]³⁺ + H₂O.", "ωB97M-V": 4.9, "PBE0-D3(BJ)": 4.7, "r²SCAN-D4": 4.5, "CCSD(T)": 7.0}, {"member": "n = 2", "note": "[SnCl(H₂O)₅]³⁺ + Cl⁻ ⇌ [SnCl₂(H₂O)₄]²⁺ + H₂O.", "ωB97M-V": 4.4, "PBE0-D3(BJ)": 4.1, "r²SCAN-D4": 2.8, "CCSD(T)": 6.2}, {"member": "n = 3", "note": "[SnCl₂(H₂O)₄]²⁺ + Cl⁻ ⇌ [SnCl₃(H₂O)₃]⁺ + H₂O.", "ωB97M-V": 3.8, "PBE0-D3(BJ)": 3.2, "r²SCAN-D4": 2.8, "CCSD(T)": 5.2}, {"member": "n = 4", "note": "[SnCl₃(H₂O)₃]⁺ + Cl⁻ ⇌ [SnCl₄(H₂O)₂] + H₂O.", "ωB97M-V": -0.6, "PBE0-D3(BJ)": 0.6, "r²SCAN-D4": -0.7, "CCSD(T)": 0.7}, {"member": "n = 5", "note": "[SnCl₄(H₂O)₂] + Cl⁻ ⇌ [SnCl₅(H₂O)]⁻ + H₂O.", "ωB97M-V": -3.7, "PBE0-D3(BJ)": -4.0, "r²SCAN-D4": -5.1, "CCSD(T)": -2.7}, {"member": "n = 6", "note": "[SnCl₅(H₂O)]⁻ + Cl⁻ ⇌ [SnCl₆]²⁻ + H₂O.", "ωB97M-V": -3.2, "PBE0-D3(BJ)": -2.9, "r²SCAN-D4": -4.4, "CCSD(T)": -2.5}], "agreement": {"margin": 0.5, "all methods": {"on_each_member's_sign": {"agree": 5, "disagree": 1}, "on_each_pair's_order": {"agree": 12, "disagree": 0, "too_close_to_tell": 3}}, "PBE0-D3(BJ) against ωB97M-V": {"on_each_member's_sign": {"agree": 5, "disagree": 1}, "on_each_pair's_order": {"agree": 13, "disagree": 0, "too_close_to_tell": 2}, "mean_difference": 0.0167, "mean_absolute_difference_as_percent_of_the_mean_size": 14.1, "mean_absolute_difference_in_changes_between_members_as_percent_of_their_mean_size": 15.5}, "r²SCAN-D4 against ωB97M-V": {"on_each_member's_sign": {"agree": 6, "disagree": 0}, "on_each_pair's_order": {"agree": 12, "disagree": 0, "too_close_to_tell": 3}, "mean_difference": -0.95, "mean_absolute_difference_as_percent_of_the_mean_size": 27.7, "mean_absolute_difference_in_changes_between_members_as_percent_of_their_mean_size": 15.2}, "CCSD(T) against ωB97M-V": {"on_each_member's_sign": {"agree": 5, "disagree": 1}, "on_each_pair's_order": {"agree": 13, "disagree": 0, "too_close_to_tell": 2}, "mean_difference": 1.38, "mean_absolute_difference_as_percent_of_the_mean_size": 40.3, "mean_absolute_difference_in_changes_between_members_as_percent_of_their_mean_size": 13.5}}}, {"quantity": "log₁₀ K of binding, with no outer waters", "methods_and_checks": ["Single points in def2-TZVPD and SMD water, with any CCSD(T) in a local approximation (DLPNO) and near its basis limit, on B3LYP-D4's structures and vibrations of the lowest forms that a learned potential proposed, at 25 °C. Each species' form was chosen by ωB97M-V, allowing for outer waters, and so needn't be its lowest without them, or in another method. Against 553 binding constants that were measured, or follow from measured constants, ωB97M-V's values with no outer waters were 9.3 powers of ten off on average (185% of their mean size), with a mean error of +9.3. The other methods' average misses were: PBE0-D3(BJ) 10.0, r²SCAN-D4 10.1, LC-ωPBE-D3(BJ) 10.4, CCSD(T) 9.1 (on 188). Between like-charged cases that differ only in the ion or the ligand, the 2741 changes were off by 121% of their measured mean size, and 93% of the 1754 of a power of ten or more had the right sign. Within one oxidation state, the 2708 changes were off by 120% of their measured mean size, and 93% of the 1736 of a power of ten or more had the right sign. The check of ωB97M-V, whose marks were 2 powers of ten, 50% and 85%, was missed."], "members": [{"member": "n = 1", "note": "[Sn(H₂O)₆]⁴⁺ + Cl⁻ ⇌ [SnCl(H₂O)₅]³⁺ + H₂O.", "ωB97M-V": 21.7, "PBE0-D3(BJ)": 22.8, "r²SCAN-D4": 22.5, "LC-ωPBE-D3(BJ)": 22.0, "CCSD(T)": 23.7}, {"member": "n = 2", "note": "[SnCl(H₂O)₅]³⁺ + Cl⁻ ⇌ [SnCl₂(H₂O)₄]²⁺ + H₂O.", "ωB97M-V": 18.4, "PBE0-D3(BJ)": 19.6, "r²SCAN-D4": 19.2, "LC-ωPBE-D3(BJ)": 18.8, "CCSD(T)": 20.2}, {"member": "n = 3", "note": "[SnCl₂(H₂O)₄]²⁺ + Cl⁻ ⇌ [SnCl₃(H₂O)₃]⁺ + H₂O.", "ωB97M-V": 17.6, "PBE0-D3(BJ)": 18.6, "r²SCAN-D4": 18.2, "LC-ωPBE-D3(BJ)": 18.1, "CCSD(T)": 19.0}, {"member": "n = 4", "note": "[SnCl₃(H₂O)₃]⁺ + Cl⁻ ⇌ [SnCl₄(H₂O)₂] + H₂O.", "ωB97M-V": 13.2, "PBE0-D3(BJ)": 14.2, "r²SCAN-D4": 13.7, "LC-ωPBE-D3(BJ)": 13.6, "CCSD(T)": 14.5}, {"member": "n = 5", "note": "[SnCl₄(H₂O)₂] + Cl⁻ ⇌ [SnCl₅(H₂O)]⁻ + H₂O.", "ωB97M-V": 10.3, "PBE0-D3(BJ)": 11.2, "r²SCAN-D4": 10.8, "LC-ωPBE-D3(BJ)": 10.6, "CCSD(T)": 11.3}, {"member": "n = 6", "note": "[SnCl₅(H₂O)]⁻ + Cl⁻ ⇌ [SnCl₆]²⁻ + H₂O.", "ωB97M-V": 5.2, "PBE0-D3(BJ)": 5.7, "r²SCAN-D4": 5.5, "LC-ωPBE-D3(BJ)": 5.3, "CCSD(T)": 5.9}], "agreement": {"margin": 0.5, "all methods": {"on_each_member's_sign": {"agree": 6, "disagree": 0}, "on_each_pair's_order": {"agree": 15, "disagree": 0}}, "PBE0-D3(BJ) against ωB97M-V": {"on_each_member's_sign": {"agree": 6, "disagree": 0}, "on_each_pair's_order": {"agree": 15, "disagree": 0}, "mean_difference": 0.95, "mean_absolute_difference_as_percent_of_the_mean_size": 6.6, "mean_absolute_difference_in_changes_between_members_as_percent_of_their_mean_size": 3.7}, "r²SCAN-D4 against ωB97M-V": {"on_each_member's_sign": {"agree": 6, "disagree": 0}, "on_each_pair's_order": {"agree": 15, "disagree": 0}, "mean_difference": 0.583, "mean_absolute_difference_as_percent_of_the_mean_size": 4.1, "mean_absolute_difference_in_changes_between_members_as_percent_of_their_mean_size": 3.1}, "LC-ωPBE-D3(BJ) against ωB97M-V": {"on_each_member's_sign": {"agree": 6, "disagree": 0}, "on_each_pair's_order": {"agree": 15, "disagree": 0}, "mean_difference": 0.333, "mean_absolute_difference_as_percent_of_the_mean_size": 2.3, "mean_absolute_difference_in_changes_between_members_as_percent_of_their_mean_size": 2.2}, "CCSD(T) against ωB97M-V": {"on_each_member's_sign": {"agree": 6, "disagree": 0}, "on_each_pair's_order": {"agree": 15, "disagree": 0}, "mean_difference": 1.37, "mean_absolute_difference_as_percent_of_the_mean_size": 9.5, "mean_absolute_difference_in_changes_between_members_as_percent_of_their_mean_size": 8.1}}}, {"quantity": "the product's shortest bond from the centre to that ligand, in Å", "methods_and_checks": ["B3LYP-D4 in C-PCM water, with no outer waters. Each species' form was chosen by ωB97M-V, allowing for outer waters, and so needn't be its lowest without them, or in another method."], "members": [{"member": "n = 1", "note": "In [SnCl(H₂O)₅]³⁺.", "B3LYP-D4": 2.323}, {"member": "n = 2", "note": "In [SnCl₂(H₂O)₄]²⁺.", "B3LYP-D4": 2.353}, {"member": "n = 3", "note": "In [SnCl₃(H₂O)₃]⁺.", "B3LYP-D4": 2.38}, {"member": "n = 4", "note": "In [SnCl₄(H₂O)₂].", "B3LYP-D4": 2.405}, {"member": "n = 5", "note": "In [SnCl₅(H₂O)]⁻.", "B3LYP-D4": 2.434}, {"member": "n = 6", "note": "In [SnCl₆]²⁻.", "B3LYP-D4": 2.49}]}]}